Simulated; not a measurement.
{"title": "Selective deposition: binding and first reactions of WF₆ [tungsten hexafluoride] on bare TiN(100)", "notation": "A star marks what is bound to the surface.", "series": [{"series": "Selective deposition: WF₆ [tungsten hexafluoride] on each surface", "what_changes": "the surface"}, {"series": "Selective deposition: each precursor on bare TiN(100)", "what_changes": "the precursor"}], "method": {"slab": "The slab was cut from the bulk crystal, with 4 atomic layers. The lowest 2 are held at the bulk's places. For this record DFT relaxed all but the 52 held atoms of the slab's 104 (Ti₅₂N₅₂), in a periodic cell of 10.77 by 10.77 Å at 90° (1.16 nm²) that is 25 Å high.", "dft": "Plane-wave PAW DFT, with a cutoff of 570 eV (around which the plane waves fade out), a 3×3 mesh of k-points centred on Γ, Gaussian smearing of 0.2 eV and a dipole correction. Each gas is one molecule in a box, at the same cutoff. Structures were converged on r²SCAN+rVV10's own forces, to 0.03 eV/Å unless a doubt says otherwise, by our optimiser, in which a learned potential only chooses the next point. Each energy is then a single point with a search for lower electronic states, magnetic ones included. The values in optB88-vdW, rev-vdW-DF2 and RPBE are such single points on r²SCAN+rVV10's structures, and not those methods' own minima or saddles. RPBE has no dispersion term, so can put a state that dispersion binds, as it does a large adsorbed molecule, far too high.", "search_for_poses": "Poses of the whole molecule were proposed by the learned potential PET-MAD-S 1.6.0 and another learned potential, from 240 starts and by brief heating. DFT relaxed 6 of the lowest. The bound state is the lowest that stayed whole, of those and of the reactions' own starts, and a lower one may exist.", "search_for_reactions": "The sorts of reaction were chosen by rule, from the molecule's groups and the face's sites. Each was searched with the potential PET-MAD (PET-MAD-S 1.6, learned from r²SCAN without spin), with D3(BJ) added, from many docked starts at a few sites of each kind and from the lowest poses, by climbing from half-made bonds and by driving them. DFT followed the likeliest paths of the likeliest sorts, going by their tops and by how firmly their products are held. A product is its own path's, and a lower one may lie at another site. A saddle has a negative curvature in DFT, and was followed down on both sides. No barrier was searched for between the gas, the bound state and a path's own start. A lower path, or another reaction altogether, may exist.", "warnings": "The optimiser's points go through the program's interface for dynamics, which can warn of a trajectory's energy whenever the search jumps to an unrelated structure. A real change of electronic state at a given structure shows against its single point, and is then listed as a doubt.", "states": "All of these are r²SCAN+rVV10's, unless a key names another method. An atom's number is its place in the cell, and a bonded neighbour is any atom within about 1.3 times the sum of the covalent radii, which at a saddle can be a mere contact. Energies count from the surface before the step, with any arriving gas far away. An imaginary wavenumber is from DFT's curvature along a direction that the optimiser's model gave, so its size is a lower limit. Atoms' moments are Hirshfeld's. Where a molecule has no bound empty level, its LUMO is a state of its box. A d band's centre is taken from 10 eV below the Fermi level to 5 eV above. The dipole is the whole cell's, and is positive where its positive end is on top. Lists of vibrations hold the other atoms still, and so can give a smaller imaginary one. Positions are those of the molecule and the atoms that hold it, with the vacuum along +z."}, "known_errors": ["This method's transition states missed our check against measurements: r²SCAN+rVV10 put 18 of 19, mostly of small molecules on silicon and metals, lower against the gas than experiments do, and was off by 0.38 eV on average (76% of their mean size, or 3.7 decades in a rate at 250 °C), and rev-vdW-DF2 by 0.30 eV (59%). A second check judged r²SCAN+rVV10's mean errors by pass marks that we fixed beforehand. Its measurements are mostly of small molecules, and its desorptions mostly of weakly bound ones, near 200 K. The 55 free-energy barriers to desorption from metals were 22% off, mostly too high, which passes, but is no better than guessing one value for all (rev-vdW-DF2 was 30% off, mostly too low, and misses). Without Au and Ag r²SCAN+rVV10's error is 32%, which would miss. The 31 on bare oxides and graphite were 18% off, which passes (rev-vdW-DF2 was 29% off, and misses). The 20 prefactors of desorption were 1.5 decades off, mostly too high, which only just passes, but is no better than guessing one value for all. The 16 free-energy barriers to a first reaction on metals were 26% off, mostly too low, which misses (rev-vdW-DF2 was 26% off, mostly too low, and misses). The 14 free-energy barriers to a layer's decomposition on metals were 51% off, mostly too high, which misses, and is no better than guessing one value for all (rev-vdW-DF2 was 50% off, and misses). The worst was four times too high, in a perfect layer that left its fragments no free site, and 3 more layers gave no value. The 10 chances that a precursor reacts at a collision were 4.2 decades off, too high in 8, which misses, and is no better than guessing one value for all (rev-vdW-DF2 was 4.0 decades off, too high in 8, and misses). About half of those references are our estimates from the dose that saturates a face, whereas the calculation is for its best site. The 12 chances that H₂ or CH₄ reacts at a collision with a metal were 1.6 decades off, too high in 12, which passes (rev-vdW-DF2 was 1.0 decades off, too high in 10, and passes). The 43 full layers' densities were 27% off, which misses. On metals the outcome was right for 42 of 43 molecules that react on heating, and 18 of 27 that leave whole, which misses. Another 5 of its slowest cases hadn't ended. No rate was checked for a precursor of Mo, Ru or Hf, on a native oxide, or for any precursor on a layer.", "In r²SCAN+rVV10, 39 bound states moved by 0.02 eV on average (1% of the binding), and by 0.2 eV at most. The tops of 34 fastest reactions moved by 0.11 eV (11% of the barrier): four were lower by 0.1 to 0.5 eV, and three were higher, the worst by 0.8 and 1.2 eV. Once a slower reaction's top fell by 0.5 eV, which made it the fastest. Both searches share their potentials and their rules for sites, so they can miss the same path.", "Outside the rates, energies are electronic ones, extrapolated to no smearing, with no zero-point, thermal or entropy terms and no spin–orbit coupling. They hold for this slab and coverage, and the slab's size wasn't varied for this case.", "The face is one ideal slab, without steps, defects or impurities other than any that its description names, and it carries one such molecule in each cell.", "These are calculated steps on ideal slabs, and no forecast of whether or where a film grows, even where the methods agree. A rule that we built on such steps called 22 of 50 published cases of selective deposition rightly (44%), where always saying “no selectivity” gets 25."], "binding": {"value": {"quantity": "adsorption energy, which is negative where it binds. With its sign turned it's the barrier to desorption, if none lies in the way of adsorption", "eV": {"r²SCAN+rVV10": -3.66, "optB88-vdW": -3.18, "rev-vdW-DF2": -2.94, "RPBE": -1.33}, "agreement": "The slab's 3 methods with dispersion agree on the sign, and span 0.72 eV, or 20% of r²SCAN+rVV10's value. RPBE, without dispersion, has the same sign as r²SCAN+rVV10."}, "relaxed_poses_above_the_lowest_in_r²SCAN+rVV10_eV": "0.00, 0.00, 0.00, 0.00, 1.16, 1.32. These are the relaxations' own energies, before any search for a lower magnetic state.", "held_by": "1 bond between its W and the face's N and 4 bonds between its F and the face's Ti", "shortest_distances_Å": {"its W to the face's N": 2.05, "its F to the face's Ti": 2.03}, "its_most_stretched_bond": "W–F, by 13%", "states": {"the surface alone": {"bonded_neighbours_Å": {"Ti80": "N67 2.00, N92 2.12, N102 2.12, N93 2.12, N94 2.12", "N92": "Ti80 2.12, Ti83 2.12, Ti84 2.12, Ti79 2.12, Ti58 2.16"}, "bader_charges_e": {"Ti80": 1.84, "N92": -1.78}, "work_function_eV": 2.79, "d_band_centres_from_the_fermi_level_eV": {"Ti80": 0.6}, "dipole_e_Å": -0.14}, "the free molecule": {"bonded_neighbours_Å": {"W105": "F109 1.84, F106 1.84, F108 1.84, F107 1.84, F111 1.84, F110 1.84", "F108": "W105 1.84"}, "bader_charges_e": {"W105": 3.51, "F108": -0.58}, "homo_lumo_gap_eV": {"r²SCAN+rVV10": 5.94}}, "the bound molecule": {"bonded_neighbours_Å": {"Ti80": "N94 2.03, N67 2.10, N93 2.13, N102 2.13, N92 2.24, F108 2.03", "N92": "Ti58 2.04, Ti84 2.14, Ti83 2.15, Ti79 2.24, Ti80 2.24, W105 2.05", "W105": "F106 1.89, F111 1.90, F107 2.02, F110 2.02, F108 2.07, F109 2.07, N92 2.05", "F108": "Ti80 2.03, W105 2.07"}, "bader_charges_e": {"Ti80": 1.96, "N92": -1.78, "W105": 2.73, "F108": -0.72, "sum over the atoms from the gas": -1.38}, "work_function_eV": 4.83, "dipole_e_Å": -1.47}}, "vibrations": {"method": "r²SCAN+rVV10, harmonic, with imaginary wavenumbers written as negative", "moving_atoms": "F6NW", "zero_point_energy_less_the_reactants_eV": 0.03, "wavenumbers_per_cm": [635, 608, 585, 531, 524, 483, 449, 436, 406, 394, 389, 357, 355, 343, 293, 259, 241, 232, 155, 147, 119, 113, 69, 56]}, "positions_Å": "Ti58 0.44 8.68 10.38; N67 0.00 10.76 10.27; Ti79 -1.75 8.27 12.37; Ti80 -0.01 10.86 12.37; Ti83 0.82 6.56 12.39; Ti84 2.55 9.14 12.40; N92 0.45 8.67 12.43; N93 2.08 11.22 12.28; N94 -0.42 12.85 12.38; N102 -2.09 10.37 12.34; W105 0.75 8.48 14.45; F106 0.38 8.74 16.29; F107 0.28 6.51 14.39; F108 0.08 10.43 14.35; F109 -1.31 8.35 14.35; F110 2.39 9.66 14.39; F111 2.24 7.48 15.08"}, "reactions": [{"sort": "scission of its W–F bond", "equation": "WF₆ → WF₅* + F*", "reacting_bonds": {"where_the_path's_search_began": "with the molecule's W brought to a Ti atom bonded to five N, and its F to a Ti atom bonded to five N", "bonds_to_break": ["W105–F107"], "pairs_that_the_search_drew_together": ["W105–Ti82", "F107–Ti83"]}, "outcome": "One saddle was found on the path.", "doubts": ["Some of these results are doubtful; see the notes after them."], "values": [{"quantity": "barrier, from the bound molecule to the highest saddle", "eV": {"r²SCAN+rVV10": 0.54, "optB88-vdW": 0.54, "rev-vdW-DF2": 0.58, "RPBE": 0.47}, "agreement": "The slab's 3 methods with dispersion span 0.04 eV, or 7% of r²SCAN+rVV10's value."}, {"quantity": "energy of the highest saddle, from the reactants apart", "eV": {"r²SCAN+rVV10": -3.12, "optB88-vdW": -2.65, "rev-vdW-DF2": -2.36, "RPBE": -0.86}, "agreement": "The slab's 3 methods with dispersion agree on the sign, and span 0.76 eV, or 24% of r²SCAN+rVV10's value. RPBE, without dispersion, has the same sign as r²SCAN+rVV10."}, {"quantity": "reaction energy with all the products on the surface, from the reactants apart", "eV": {"r²SCAN+rVV10": -4.99, "optB88-vdW": -4.39, "rev-vdW-DF2": -4.08, "RPBE": -2.7}, "agreement": "The slab's 3 methods with dispersion agree on the sign, and span 0.91 eV, or 18% of r²SCAN+rVV10's value. RPBE, without dispersion, has the same sign as r²SCAN+rVV10."}], "states": [{"state": "the path's start", "is": "a minimum", "energy_eV": -3.66, "lengths_Å": {"W105–F107": 2.02, "W105–Ti82": 3.25, "F107–Ti83": 2.07}, "bonded_neighbours_Å": {"Ti82": "N94 2.03, N69 2.09, N103 2.12, N95 2.14, N104 2.24, F108 2.03", "Ti83": "F107 2.07, N96 2.08, N95 2.13, N70 2.14, N104 2.14, N92 2.17", "W105": "F109 1.89, F111 1.90, F110 2.02, F107 2.02, F108 2.07, F106 2.07, N104 2.05", "F107": "W105 2.02, Ti83 2.07"}, "bader_charges_e": {"Ti82": 1.96, "Ti83": 1.87, "W105": 2.73, "F107": -0.7, "sum over the atoms from the gas": -1.38}, "work_function_eV": 4.83, "dipole_e_Å": -1.47, "other_bonds_since_the_reactants": "Ti79–F110, Ti82–F108, Ti91–F106 and N104–W105 formed"}, {"state": "the saddle", "is": "a saddle", "energy_eV": -3.12, "lengths_Å": {"W105–F107": 2.82, "W105–Ti82": 3.22, "F107–Ti83": 1.95}, "imaginary_wavenumber_per_cm": 136, "bonded_neighbours_Å": {"Ti82": "N94 2.04, N69 2.07, N95 2.09, N103 2.13, N104 2.22, F108 2.07", "Ti83": "F107 1.95, N95 2.14, N96 2.14, N104 2.16, N92 2.21, N70 2.32", "W105": "F111 1.88, F109 1.89, F110 1.98, F108 2.01, F106 2.06, N104 2.11", "F107": "Ti83 1.95"}, "bader_charges_e": {"Ti82": 1.95, "Ti83": 1.9, "W105": 2.53, "F107": -0.73, "sum over the atoms from the gas": -1.61}, "work_function_eV": 4.74, "dipole_e_Å": -1.41, "other_bonds_since_the_reactants": "Ti79–F110, Ti82–F108, Ti91–F106 and N104–W105 formed"}, {"state": "the path's end", "is": "a minimum", "energy_eV": -4.99, "lengths_Å": {"W105–F107": 4.79, "W105–Ti82": 2.98, "F107–Ti83": 3.58}, "bonded_neighbours_Å": {"Ti82": "N94 2.06, N103 2.11, N69 2.11, N95 2.14, N104 2.18, F108 2.06", "Ti83": "N96 2.06, N70 2.11, N95 2.12, N92 2.14, N104 2.18, F111 2.06", "W105": "F109 1.88, F111 2.03, F110 2.03, F108 2.03, F106 2.03, N104 2.01", "F107": "Ti87 1.79"}, "bader_charges_e": {"Ti82": 1.92, "Ti83": 1.93, "W105": 2.48, "F107": -0.65, "sum over the atoms from the gas": -1.73}, "moments_muB": {"cell": 0.98, "Ti82": -0.04, "Ti83": -0.04, "W105": 1.09, "F107": 0.0}, "work_function_eV": 4.84, "dipole_e_Å": -1.49, "other_bonds_since_the_reactants": "Ti79–F110, Ti82–F108, Ti83–F111, Ti87–F107, Ti91–F106 and N104–W105 formed"}], "vibrations_at_its_top": {"method": "r²SCAN+rVV10, harmonic, with imaginary wavenumbers written as negative", "moving_atoms": "F6NW", "zero_point_energy_less_the_reactants_eV": 0.0, "wavenumbers_per_cm": [643, 606, 568, 517, 509, 490, 453, 422, 405, 393, 358, 354, 308, 275, 269, 233, 207, 154, 147, 127, 106, 74, 65, -92]}, "positions_Å": {"the saddle": "N69 9.94 4.14 10.26; N70 11.60 6.62 10.30; Ti79 9.13 8.34 12.34; Ti82 9.96 4.06 12.33; Ti83 11.67 6.57 12.62; Ti91 7.37 5.78 12.35; N92 11.21 8.72 12.34; N94 10.36 2.06 12.38; N95 12.00 4.50 12.23; N96 13.72 7.09 12.28; N103 7.86 3.71 12.34; N104 9.54 6.24 12.42; W105 9.79 6.42 14.50; F106 7.82 5.84 14.34; F107 12.54 5.90 14.23; F108 10.01 4.44 14.36; F109 9.81 5.92 16.32; F110 8.77 8.12 14.38; F111 11.03 7.71 15.09", "the path's end": "N69 9.95 4.14 10.26; N70 11.60 6.63 10.26; Ti79 9.10 8.36 12.36; Ti82 9.94 4.07 12.37; Ti83 11.67 6.63 12.36; Ti87 14.10 4.96 12.57; Ti91 7.41 5.80 12.37; N92 11.20 8.72 12.34; N94 10.36 2.05 12.36; N95 12.03 4.54 12.32; N96 13.68 7.05 12.34; N103 7.86 3.71 12.33; N104 9.53 6.21 12.38; W105 9.50 6.21 14.39; F106 7.51 5.80 14.43; F107 14.11 4.94 14.36; F108 9.91 4.22 14.43; F109 9.50 6.21 16.27; F110 9.12 8.20 14.43; F111 11.48 6.63 14.42"}, "notes_on_the_results": {"doubts": ["A lower electronic state turned up at the path's end, and was relaxed there. The path itself was followed in a higher one."]}}], "rates": {"about": "Rates are by transition-state theory, from each named method's energies on r²SCAN+rVV10's structures, with a value for each temperature. The spread is the range of the methods' logarithms. rev-vdW-DF2 and optB88-vdW are close kin, so their agreement shows little. Gases are ideal, with their translation, rigid rotation, symmetry number and spin. Calculated vibrations are r²SCAN+rVV10's harmonic ones, of the whole molecule and of the surface's light atoms that it engages. A small imaginary one counts as real, and any under 50 cm⁻¹ is raised to that. Every site is taken to cover 0.2 nm², to match the calculated one, to ignore its neighbours and to trap each molecule that strikes it while it's empty. Desorption follows from that by detailed balance. “At once” marks a constant over kT/h, about 10¹³ s⁻¹, where this theory fails and no spread is given. A reaction's rate is how fast an unreacted site is converted for good, if that were its only reaction. A product can fall back until its by-product leaves, or until a further step uses it up, which is assumed to take a second. Only the time that a site spends unreacted is counted, so a rate can exceed that step's. The rate includes the wait for a molecule, so it can't exceed the collisions, and methods that all reach that limit may still differ on the barrier. Tunnelling, other conformers and a weakly bound molecule's free gliding are left out, so the spread isn't the whole error. These are single steps on an ideal face, and not rates of growth.", "celsius": [150, 250, 350, 450], "gas_pressure_Pa": 10, "log10_collisions_with_a_site_per_second": [4.2, 4.1, 4.1, 4.1], "the_whole_molecule": {"vibrations": "calculated", "entropy_of_adsorption_J_per_mol_K_at_250_C_and_1_bar": -194, "desorption": {"log10_prefactor_per_second_at_250_C": 18.0, "arrhenius_activation_energy_eV_at_250_C": {"r²SCAN+rVV10": 3.57, "rev-vdW-DF2": 2.84, "optB88-vdW": 3.09}, "log10_rate_constant_per_second": {"r²SCAN+rVV10": [-24.5, -16.3, -10.8, -6.9], "rev-vdW-DF2": [-15.9, -9.4, -5.0, -1.8], "optB88-vdW": [-18.8, -11.7, -7.0, -3.5], "spread": [8.6, 6.9, 5.8, 5.1]}}, "log10_share_of_sites_taken_if_it_did_not_react": {"r²SCAN+rVV10": [0.0, 0.0, 0.0, 0.0], "rev-vdW-DF2": [0.0, 0.0, 0.0, 0.0], "optB88-vdW": [0.0, 0.0, 0.0, 0.0], "spread": [0.0, 0.0, 0.0, 0.0]}}, "reactions": [{"equation": "WF₆ → WF₅* + F*", "vibrations": "calculated", "over_its_transition_state_from_the_bound_molecule": {"log10_prefactor_per_second_at_250_C": 13.1, "arrhenius_activation_energy_eV_at_250_C": {"r²SCAN+rVV10": 0.53, "rev-vdW-DF2": 0.58, "optB88-vdW": 0.53}, "log10_rate_constant_per_second": {"r²SCAN+rVV10": [6.7, 8.0, 8.8, 9.4], "rev-vdW-DF2": [6.2, 7.6, 8.4, 9.1], "optB88-vdW": [6.8, 8.0, 8.8, 9.4], "spread": [0.6, 0.4, 0.4, 0.3]}}, "log10_reverse_rate_constant_per_second": {"r²SCAN+rVV10": [-10.2, -5.9, -3.1, -1.0], "rev-vdW-DF2": [-8.5, -4.5, -1.9, 0.1], "optB88-vdW": [-8.7, -4.7, -2.0, -0.1], "spread": [1.7, 1.4, 1.2, 1.1]}, "log10_chance_that_a_colliding_molecule_reacts_before_it_leaves": {"r²SCAN+rVV10": [0.0, 0.0, 0.0, 0.0], "rev-vdW-DF2": [0.0, 0.0, 0.0, 0.0], "optB88-vdW": [0.0, 0.0, 0.0, 0.0], "spread": [0.0, 0.0, 0.0, 0.0]}, "log10_rate_per_site_per_second": {"r²SCAN+rVV10": [4.2, 4.1, 4.1, 4.1], "rev-vdW-DF2": [4.2, 4.1, 4.1, 4.1], "optB88-vdW": [4.2, 4.1, 4.1, 4.1], "spread": [0.0, 0.0, 0.0, 0.0]}}]}, "run_times": ["placing of the adsorbate's starts, by geometry alone: 3 s on 4 vCPUs (Intel Xeon).", "relaxations with a learned potential, and not DFT, 2 runs (111 atoms): 2 to 26 s each on one shared H100.", "anneals by molecular dynamics, and relaxations with a learned potential, and not DFT, 2 runs (111 atoms): 11 to 58 s each on one shared H100.", "search for poses with the learned potential PET-MAD-S 1.6.0 and D3 (111 atoms): 714 s on 16 vCPUs (AMD EPYC).", "r²SCAN+rVV10 relaxation, with the learned potential PET-MAD choosing the steps, 7 runs (104 to 111 atoms): 157 to 769 s each on 16 vCPUs (AMD EPYC).", "r²SCAN+rVV10 single point, with a search for lower electronic states, 5 runs (104 to 111 atoms): 654 to 1,111 s each on 16 vCPUs (AMD EPYC, Intel Xeon).", "r²SCAN+rVV10 relaxation of a molecule in the DFT code, with the learned potential PET-MAD choosing the steps (7 atoms): 23 s on 8 vCPUs (AMD EPYC).", "r²SCAN+rVV10 single point of a molecule in the DFT code, with a search for lower electronic states (7 atoms): 30 s on 8 vCPUs (AMD EPYC).", "search for the step's paths with the learned potential PET-MAD and D3(BJ) (111 atoms): 2,553 s on 32 vCPUs (Intel Xeon).", "r²SCAN+rVV10 search for saddles and their ends in the DFT code, with the learned potential PET-MAD choosing the steps (111 atoms): 2,429 s on 32 vCPUs (AMD EPYC).", "r²SCAN+rVV10 relaxation, with the learned potential PET-MAD choosing the steps (111 atoms): 1,397 s on 32 vCPUs (Intel Xeon).", "r²SCAN+rVV10 single point, with a search for lower electronic states (111 atoms): 1,137 s on 32 vCPUs (Intel Xeon).", "rev-vdW-DF2 single point of a molecule in the DFT code, with a search for lower electronic states (7 atoms): 32 s on 8 vCPUs (Intel Xeon).", "optB88-vdW single point of a molecule in the DFT code, with a search for lower electronic states (7 atoms): 31 s on 8 vCPUs (Intel Xeon).", "RPBE single point of a molecule in the DFT code, with a search for lower electronic states (7 atoms): 26 s on 8 vCPUs (Intel Xeon).", "rev-vdW-DF2 single point, with a search for lower electronic states, 2 runs (104 to 111 atoms): 333 to 672 s each on 16 vCPUs (AMD EPYC, Intel Xeon).", "optB88-vdW single point, with a search for lower electronic states, 2 runs (104 to 111 atoms): 364 to 865 s each on 16 vCPUs (AMD EPYC, Intel Xeon).", "RPBE single point, with a search for lower electronic states, 2 runs (104 to 111 atoms): 372 to 543 s each on 16 vCPUs (AMD EPYC, Intel Xeon).", "rev-vdW-DF2 single points on 3 structures in the DFT code, with a search for lower electronic states (111 atoms): 736 s on 32 vCPUs (AMD EPYC).", "optB88-vdW single points on 3 structures in the DFT code, with a search for lower electronic states (111 atoms): 1,030 s on 32 vCPUs (Intel Xeon).", "RPBE single points on 3 structures in the DFT code, with a search for lower electronic states (111 atoms): 2,036 s on 32 vCPUs (Intel Xeon).", "r²SCAN+rVV10 force constants by finite differences in the DFT code, 6 runs (104 to 111 atoms): 274 to 3,337 s each on 16 vCPUs (AMD EPYC, Intel Xeon).", "r²SCAN+rVV10 force constants by finite differences in the DFT code (7 atoms): 205 s on 8 vCPUs (AMD EPYC).", "r²SCAN+rVV10 force constants by finite differences in the DFT code, 2 runs (111 atoms): 1,814 to 4,207 s each on 32 vCPUs (AMD EPYC, Intel Xeon)."]}